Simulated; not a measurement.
{"material": "amorphous In₄₁Si₂₄Sn₂₃Mg₁₂ oxide", "family": "amorphous oxide semiconductors", "design": {"base": "In", "second": "Mg", "second_percent": 12, "third": "Si", "third_percent": 24, "fourth": "Sn", "fourth_percent": 23}, "nominal_atomic_percent": {"In": 15.33, "Mg": 4.49, "O": 62.62, "Si": 8.97, "Sn": 8.6}, "method": "One cell of this glass, which learned potentials quenched from the melt and DFT then relaxed. One cell's values scatter about the glass's. Springs kept the hot anions from pairing. So fast a quench leaves more disorder than a real glass has, and the composition may really crystallise or unmix. VASP then calculated the cells in r²SCAN+rVV10 at one k-point, without spin. A cell counts as relaxed if no force is over 0.15 eV/Å. A learned potential proposes how the ions follow a strain or a field, and directions in which it slides are pinned. That can leave one cell's modulus a fifth too high. The moduli are Voigt's averages, an upper bound. Neighbours are counted within 1.32 times the cation's usual distance to its three nearest anions, and their means are over the cations. The mean bond length averages each kind of bond's median. The formation energy is from the elements' crystals and molecules, whose runs had their own cutoff and k-meshes, with no correction. The electrons' responses are plain r²SCAN's. The spectrum is of independent electrons on a finer mesh, with the empty bands raised by HSE06's shift. Tauc's line is fitted where α is 30,000 to 200,000 per cm, and no gap is given where it ends well below the cells' lowest transitions. The index is at 633 nm, from ε∞ in a finite field, with that spectrum's dispersion.", "check_against_measurements": {"summary": "Against measurements on dense films and bulk glasses of oxides and oxynitrides, this method's mean error, and its root-mean-square error in a change, were: density 1% low and 5% (45 cases); Young's modulus 18% low and 21% (29 cases); index 1% high and 3% (34 cases); dielectric constant κ 3% low and 37% (76 cases); Tauc gap 13% low and 23% (31 cases, and 1 with no value). Over amorphous materials of all sorts, they were 1% high and 2% for 50 bond lengths, and 1% high and 13% for 53 coordination numbers. No formation energy or thermal conductivity was compared.", "properties": {"density": {"bar": "met", "least_change_taken_as_resolved": "12%"}, "Young's modulus": {"bar": "missed, with an error in a change of 21% (23% among films), against a bar of 11% and 64% for predicting no change", "least_change_taken_as_resolved": "26%"}, "refractive index": {"bar": "missed, with an error in a change of 4.1% among films, against a bar of 3.5% and 19% for predicting no change", "least_change_taken_as_resolved": "7%"}, "dielectric constant κ": {"bar": "missed, with an error in a change of 37% (45% among films), against a bar of 15% and 90% for predicting no change", "least_change_taken_as_resolved": "57%"}, "mean bond length": {"bar": "missed, with an error in a change of 2.7% among films, against a bar of 2% and 22% for predicting no change", "least_change_taken_as_resolved": "4%"}, "mean coordination number": {"bar": "missed, with an error in a change of 13% (15% among films), against a bar of 10% and 69% for predicting no change", "least_change_taken_as_resolved": "17%"}}}, "atoms_in_the_cell": {"In": 16, "Mg": 4, "O": 64, "Si": 9, "Sn": 9}, "density_g_per_cm3": 5.624, "youngs_modulus_gpa": 114.565, "mean_coordination": 5.395, "mean_bond_length_angstrom": 2.034, "formation_energy_ev_per_atom": -2.17, "static_dielectric_constant": 12.623, "refractive_index": 1.937, "bulk_modulus_gpa": 98.477, "shear_modulus_gpa": 43.858, "electronic_dielectric_constant": 3.61, "hse06_gap_between_levels_at_gamma_ev": 2.725, "failures": [], "structure_from_the_learned_potential": {"cubic_cell_side_angstrom": 10.833, "positions_angstrom": {"In": [[8.916, 8.125, 9.126], [8.625, 0.947, 8.598], [2.235, 3.858, 10.465], [2.948, 7.105, 5.617], [5.517, 9.896, 1.491], [5.241, 1.755, 7.316], [4.409, 2.343, 2.149], [5.446, 4.809, 5.062], [0.663, 2.321, 2.548], [1.251, 5.238, 7.629], [2.471, 2.908, 4.928], [7.866, 9.144, 3.865], [5.725, 8.539, 6.333], [0.224, 8.814, 3.615], [4.93, 5.336, 8.158], [3.166, 5.231, 2.364]], "Mg": [[3.496, 6.799, 10.359], [10.148, 2.65, 10.755], [2.577, 10.645, 2.606], [2.925, 10.552, 6.54]], "O": [[7.267, 1.452, 7.075], [10.504, 1.161, 9.469], [1.585, 7.294, 7.48], [8.19, 2.311, 10.205], [2.991, 2.194, 9.193], [7.293, 7.598, 5.279], [4.891, 3.704, 6.843], [6.457, 5.698, 3.151], [5.952, 1.64, 3.573], [4.85, 6.407, 6.326], [2.101, 5.912, 0.683], [8.343, 3.756, 2.845], [8.496, 10.15, 9.915], [2.67, 1.741, 3.132], [3.936, 0.488, 0.937], [6.236, 8.292, 2.656], [1.183, 2.345, 0.6], [2.021, 10.635, 9.117], [9.95, 1.462, 6.882], [0.699, 3.679, 8.81], [9.559, 9.667, 4.969], [6.535, 4.186, 9.558], [9.036, 6.018, 3.974], [0.024, 8.988, 8.587], [4.157, 6.643, 3.713], [6.397, 10.198, 5.011], [8.664, 3.603, 7.891], [6.758, 8.875, 8.076], [10.209, 5.048, 6.106], [0.315, 2.477, 4.611], [2.009, 8.781, 2.334], [1.41, 4.343, 3.209], [4.432, 10.362, 3.263], [0.29, 9.745, 0.303], [0.708, 7.498, 5.233], [10.316, 4.431, 0.659], [6.382, 2.634, 1.168], [8.864, 5.568, 9.627], [2.081, 5.061, 5.675], [3.77, 8.938, 5.854], [8.315, 5.989, 1.401], [7.489, 4.372, 5.433], [9.643, 7.591, 7.109], [4.673, 6.693, 1.221], [5.232, 9.534, 10.301], [1.911, 1.503, 6.531], [7.272, 5.856, 7.686], [9.335, 8.986, 2.305], [3.019, 5.269, 9.001], [2.109, 8.28, 10.235], [0.944, 9.779, 6.36], [9.569, 1.435, 1.621], [4.371, 10.826, 7.914], [5.657, 1.711, 9.587], [3.863, 3.875, 0.934], [8.66, 1.517, 4.453], [10.258, 7.138, 10.811], [4.951, 7.212, 9.133], [4.299, 1.025, 5.48], [7.293, 7.786, 10.344], [4.127, 3.847, 3.842], [0.302, 6.817, 2.753], [7.397, 10.788, 1.926], [0.764, 0.022, 3.531]], "Si": [[6.068, 8.346, 9.469], [1.094, 9.46, 9.734], [8.055, 5.318, 2.835], [0.373, 8.3, 6.915], [5.396, 6.912, 2.623], [6.644, 2.704, 10.397], [7.873, 4.725, 8.695], [5.269, 0.35, 4.38], [9.489, 5.716, 0.311]], "Sn": [[7.779, 1.883, 2.631], [3.949, 0.467, 9.779], [8.479, 6.185, 6.017], [1.173, 1.736, 8.361], [9.257, 10.374, 0.907], [8.498, 2.732, 6.059], [1.075, 7.579, 1.063], [10.654, 0.544, 5.23], [0.31, 5.562, 4.343]]}}, "structure_relaxed_by_dft": {"cubic_cell_side_angstrom": 10.811, "positions_angstrom": {"In": [[8.884, 8.106, 9.115], [8.596, 0.922, 8.577], [2.237, 3.846, 10.437], [2.937, 7.094, 5.58], [5.509, 9.869, 1.493], [5.236, 1.75, 7.299], [4.408, 2.339, 2.148], [5.428, 4.792, 5.051], [0.665, 2.312, 2.542], [1.26, 5.217, 7.61], [2.5, 2.868, 4.941], [7.847, 9.128, 3.877], [5.704, 8.539, 6.343], [0.226, 8.79, 3.617], [4.927, 5.335, 8.127], [3.134, 5.217, 2.356]], "Mg": [[3.49, 6.797, 10.32], [10.129, 2.635, 10.726], [2.577, 10.631, 2.59], [2.911, 10.511, 6.553]], "O": [[7.264, 1.477, 7.051], [10.477, 1.133, 9.455], [1.587, 7.268, 7.47], [8.18, 2.287, 10.188], [2.997, 2.184, 9.155], [7.263, 7.591, 5.278], [4.851, 3.695, 6.823], [6.426, 5.682, 3.135], [5.954, 1.662, 3.595], [4.832, 6.4, 6.298], [2.102, 5.905, 0.659], [8.339, 3.755, 2.852], [8.479, 10.117, 9.912], [2.668, 1.736, 3.126], [3.919, 0.488, 0.933], [6.227, 8.281, 2.671], [1.185, 2.332, 0.586], [2.023, 10.607, 9.07], [9.941, 1.452, 6.881], [0.694, 3.662, 8.783], [9.539, 9.648, 4.972], [6.528, 4.178, 9.556], [9.005, 6.031, 3.959], [0.015, 8.966, 8.561], [4.122, 6.64, 3.685], [6.38, 10.192, 5.027], [8.657, 3.603, 7.891], [6.777, 8.869, 8.074], [10.154, 4.984, 6.073], [0.326, 2.48, 4.615], [2.026, 8.763, 2.341], [1.383, 4.322, 3.174], [4.433, 10.36, 3.253], [0.299, 9.723, 0.308], [0.678, 7.46, 5.233], [10.305, 4.423, 0.634], [6.38, 2.63, 1.181], [8.846, 5.592, 9.599], [2.066, 5.045, 5.646], [3.754, 8.928, 5.823], [8.293, 5.969, 1.386], [7.46, 4.363, 5.429], [9.617, 7.55, 7.102], [4.665, 6.72, 1.191], [5.212, 9.52, 10.284], [1.901, 1.475, 6.519], [7.231, 5.842, 7.674], [9.322, 8.959, 2.311], [3.02, 5.255, 8.973], [2.117, 8.275, 10.205], [0.944, 9.743, 6.338], [9.559, 1.44, 1.626], [4.393, 10.774, 7.893], [5.645, 1.707, 9.573], [3.864, 3.872, 0.928], [8.661, 1.516, 4.452], [10.239, 7.142, 10.798], [4.931, 7.223, 9.08], [4.268, 1.044, 5.471], [7.263, 7.771, 10.354], [4.106, 3.842, 3.831], [0.329, 6.791, 2.751], [7.386, 10.769, 1.929], [0.753, 0.025, 3.506]], "Si": [[6.055, 8.338, 9.459], [1.089, 9.446, 9.705], [8.029, 5.316, 2.827], [0.368, 8.265, 6.897], [5.375, 6.907, 2.607], [6.636, 2.695, 10.385], [7.854, 4.723, 8.686], [5.257, 0.365, 4.383], [9.476, 5.715, 0.304]], "Sn": [[7.774, 1.881, 2.64], [3.944, 0.454, 9.754], [8.445, 6.173, 6.005], [1.164, 1.722, 8.345], [9.249, 10.356, 0.918], [8.524, 2.751, 6.052], [1.088, 7.576, 1.062], [10.638, 0.547, 5.219], [0.293, 5.521, 4.33]]}}, "run_times": ["melt and quench on the learned potential PET-MAD-S 1.6 (with VASP's single points, to correct its pressure), 6 runs (96 to 104 atoms): 2,412 to 3,794 s each on 16 vCPUs (AMD EPYC).", "r²SCAN+rVV10 relaxation in VASP, 6 runs (96 to 104 atoms): 1,229 to 6,366 s each on 16 vCPUs (AMD EPYC).", "r²SCAN response to a field in VASP, 4 runs (96 to 104 atoms): 1,995 to 3,072 s each on 16 vCPUs (AMD EPYC).", "r²SCAN+rVV10 force constants in VASP, 4 runs (96 to 104 atoms): 692 to 1,119 s each on 16 vCPUs (AMD EPYC, Intel Xeon).", "r²SCAN+rVV10 elastic constants in VASP, 6 runs (96 to 104 atoms): 1,275 to 2,246 s each on 16 vCPUs (AMD EPYC, Intel Xeon).", "HSE06 levels in VASP, 4 runs (96 to 104 atoms): 214 to 324 s each on 16 vCPUs (AMD EPYC).", "r²SCAN optical spectrum in VASP, 4 runs (96 to 104 atoms): 1,355 to 2,183 s each on 16 vCPUs (AMD EPYC)."]}